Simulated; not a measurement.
{"formula": "Na3VS4", "space_group": "P-42_1c", "property": "orbital make-up of the electronic states", "method": {"name": "r²SCAN, with Löwdin's projections of the states", "program": "our DFT code", "known_error": "In our tests on 61 crystals, our DFT code and VASP agreed within 0.05 eV on a centre and 1 point on a share nine times in ten, but another choice of orbitals often changes a share by 10 to 60% of itself, and typically moves a centre by 0.1 eV, or by 0.3 for an early metal's d and 0.7 for a metal's p."}, "notes": ["Our DFT code projects the states on free atoms' orbitals, made orthogonal by Löwdin's method, and our own script averages over energy, so counts and shares are approximate.", "A shell's centre is the mean energy of the middle 80% of its filled states, over all its element's atoms, and its marks are the means around their 10% and 90% points. Its count includes its share of the bonds, so a formally empty shell has one too.", "Energies are from the valence-band top, and states are counted down to −17 eV. A shell may have gaps between its marks, so its centre is a mean and needn't be a level. Weight in a distant band can pull a mark far out, and the centre too.", "The shares of the highest filled and the lowest empty state are means over any states that are degenerate with them. Those within 0.3 eV can differ, since a flatter band nearby can outweigh that state.", "The rest of the states lies in shells that aren't named, such as most elements' outer s, or in no orbital, as between the atoms. Most metals' empty p shells aren't projected on, so their neighbours' counts and shares take in part of that weight.", "The remaining notes are on the crystal's structure and ground state.", "The gap in r²SCAN is typically 20 to 30% too narrow, by our tests."], "caution": "The crystal's structure or ground state is in some doubt; see the notes after the results.", "structure": {"cell": {"a": 13.464, "c": 7.938}, "sites": [["Na", "4c", 0, 0, 0.2087], ["Na", "4d", 0, 0.5, 0.0774], ["Na", "8e", 0.0447, 0.2551, 0.355], ["Na", "8e", 0.2002, 0.7529, 0.0662], ["V", "8e", 0.0113, 0.7382, 0.781], ["S", "8e", 0.0091, 0.1867, 0.0146], ["S", "8e", 0.0798, 0.8384, 0.6053], ["S", "8e", 0.1084, 0.6129, 0.8207], ["S", "8e", 0.1289, 0.3107, 0.6784]], "relaxed_in": "r²SCAN", "starting_structure": "a measured one from the Crystallography Open Database"}, "values": {"filled_shells": {"V 3d": {"electrons_per_atom": 3.7, "centre_eV": -2.31, "lower_mark_eV": null, "upper_mark_eV": -1.6}, "S 3p": {"electrons_per_atom": 4.8, "centre_eV": -1.74, "lower_mark_eV": -2.9, "upper_mark_eV": -0.3}}, "shares_within_0.3_eV_of_the_valence_band_top_percent": {"S 3p": 96, "V 3d": 2, "the rest": 2}, "shares_within_0.3_eV_of_the_conduction_band_bottom_percent": {"V 3d": 69, "S 3p": 23, "the rest": 7}, "shares_of_the_highest_filled_state_percent": {"S 3p": 96, "V 3d": 2, "the rest": 2}, "shares_of_the_lowest_empty_state_percent": {"V 3d": 72, "S 3p": 16, "the rest": 11}}, "ground_state": {"method": "r²SCAN", "program": "our DFT code", "energy_above_hull_meV_per_atom": 0, "magnetic_order": "none"}, "notes_on_the_results": {"notes": ["Part of V 3d lies far down, among the s bands, which pull its lower mark down to −5.2 eV, so that isn't given as a value.", "The remaining notes are on the crystal's structure and ground state.", "Learned potentials relaxed some other structures of this formula and put them higher, and DFT didn't calculate them, so one may still be lower."]}, "run_times": {"this_property": ["Our DFT code, r²SCAN single point with density of states (64 atoms, 36 k-points, 175-point k-mesh for the density of states): 8.6 min on 16 vCPUs (Intel Xeon)."]}}